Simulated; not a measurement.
{"fragment": "CHNH2", "formula": "CH3N", "face": "Ni(111)", "about": "Part of a network of reactions for the thermal atomic layer deposition of Ni on itself. The slab was cut from the crystal at rev-vdW-DF2's lattice (a = 3.497 Å), and is 6.1 Å thick, with its lowest 50% of atoms held. It's a magnet in rev-vdW-DF2, with up to 0.7 μB on an atom, and the learned potentials that proposed its structures take no spin. In rev-vdW-DF2's tests of this slab with Cl, CO and an adatom, a finer k-mesh than the energies' moved an energy of adsorption by up to 0.01 eV (0.8%), a wider cell (where the site was the same) by 0.007 eV (0.4%), and more held layers by 0.01 eV (0.6%), where the percentages are of those energies' mean size. r²SCAN+rVV10 makes the clean slab a stronger magnet than rev-vdW-DF2 does (0.81 μB an atom against 0.65), and can stand apart on it: counted from CH₄ and H₂, it puts a C atom 0.48 eV higher, against at most 0.13 on the pure metals without spin.", "method": "Plane-wave PAW DFT. rev-vdW-DF2 made the structures and vibrations, from starts that learned potentials proposed, and r²SCAN+rVV10, optB88-vdW and RPBE are single points on those structures. optB88-vdW is close kin to rev-vdW-DF2, so their agreement shows little, and RPBE has no dispersion, so it binds large fragments too weakly. A star marks what is adsorbed. Each fragment is alone in its cell on a clean face, where a film that grows is crowded and rough. Energies are electronic, with no zero-point energy unless they say so. The slab is Ni64, with its lowest 32 atoms held, in a cell of 0.85 nm² by 22.5 Å, with a dipole correction. Its k-mesh is 2×2 shifted for structures and 3×3 shifted for energies, which are extrapolated from a Gaussian smearing of 0.2 eV. Each energy had a search for lower electronic states. rev-vdW-DF2's also tested for a magnet, and the other methods have spin only where it found one. Free molecules and solids were relaxed in rev-vdW-DF2 too, in cells and meshes of their own, and each method has one cutoff for them and the slab. Atoms count as bonded within 1.22 times the sum of their covalent radii plus 0.1 Å, and hollows of different stacking aren't told apart. Wavenumbers are with the slab held still, so by the reduced mass the stretch of a bond to one of its atoms is too low, by up to about half where that atom is much the lighter.", "search": "The learned potential PET-MAD relaxed 40 starts, which were made by docking it at random sites. It then tried 16 changes to the lowest. Another learned potential relaxed 96 more starts. DFT relaxed 5 of the proposed structures.", "known_errors": ["Against 9 binding energies of H, O and small molecules on Ru, Rh and Ir, derived from measurements, the mean absolute error was 0.33 eV (29% of the mean size) in rev-vdW-DF2, 0.49 (43%) in r²SCAN+rVV10, 0.33 (29%) in optB88-vdW and 0.29 (25%) in RPBE. In rev-vdW-DF2, all of them were too strong. RPBE's error is mostly that of NH₃ and two alkanes, which it binds too weakly or not at all. In rev-vdW-DF2, 7 differences between them of over 0.2 eV (0.61 on average) were 25% off, and 100% had the right sign. So rev-vdW-DF2 missed our pass mark (0.2 eV and 25%, with differences under 50% off and 85% right in sign). Trends between faces are barely tested. No measured case had a halogen, a precursor or a large ligand, or was on Mo or a compound.", "A random 75 early fragments were searched again, about three times as hard and from another seed. In rev-vdW-DF2 that found a state over 0.1 eV lower (3% of a mean formation energy) in 6 of them, by at most 0.8 eV. The larger ones among them had had about 50 to 65 starts on PET-MAD, where later ones have 112."], "formation_energy_eV": {"reaction": "CH4(g) + NH3(g) → CHNH2* + 2 H2(g)", "rev-vdW-DF2": 1.05, "r²SCAN+rVV10": 1.22, "optB88-vdW": 1.07, "RPBE": 1.98, "range": "0.93 eV, 70% of their mean size (0.17 eV without RPBE)", "signs": "agree"}, "in_rev-vdW-DF2": {"bonded": "C to 2 Ni; N to 1 Ni", "bonds_to_the_slab_Å": {"C1–Ni(s)": [1.89, 1.89], "N3–Ni(s)": [1.97]}, "own_bonds_Å": {"C1–H2": 1.1, "C1–N3": 1.47, "N3–H4": 1.03, "N3–H5": 1.03}, "bader_charge_e": -0.22, "bader_charges_e": {"C1": -0.03, "H2": 0.05, "N3": -0.99, "H4": 0.38, "H5": 0.38}, "work_function_eV": {"clean": 5.33, "with_it": 4.35}, "d_band_centre_of_the_bonded_atoms_when_clean_eV": -1.46, "moment_of_the_cell_μB": {"clean": 41.45, "with_it": 40.1}, "largest_move_of_a_slab_atom_Å": 0.12, "wavenumbers_cm-1": "164 167 382 383 479 514 605 878 953 1074 1169 1542 2911 3307 3387", "poses_and_their_eV_above_it_on_the_structures_mesh": [["C to 2 Ni; N to 1 Ni", 0.0], ["C to 3 Ni; H to 1 Ni", 0.0], ["C to 2 Ni; N to 1 Ni", 0.02], ["C to 3 Ni; H to 1 Ni", 0.03]], "structure_Å": "C1 0.00 0.00 1.51; H2 0.65 -0.37 2.32; N3 -1.20 0.70 1.99; H4 -1.00 1.55 2.52; H5 -1.85 0.10 2.52; Ni(s) -0.38 -1.20 0.10; Ni(s) 0.85 0.93 0.10; Ni(s) -1.69 0.98 0.10"}, "run_times": ["a search for a fragment's poses with the learned potential PET-MAD (69 atoms): 142 s on 16 vCPUs (AMD EPYC).", "relaxations with a learned potential, and not DFT (69 atoms): 15 s on one shared H100.", "rev-vdW-DF2 relaxation of a slab, 6 runs (64 to 69 atoms): 78 to 241 s each on 16 vCPUs (AMD EPYC, Intel Xeon).", "rev-vdW-DF2 single point on a slab, with a search for lower electronic states, 4 runs (64 to 69 atoms): 123 to 193 s each on 16 vCPUs (AMD EPYC, Intel Xeon).", "r²SCAN+rVV10 single point on a slab, with a search for lower electronic states, 2 runs (64 to 69 atoms): 388 to 550 s each on 16 vCPUs (AMD EPYC, Intel Xeon).", "optB88-vdW single point on a slab, with a search for lower electronic states, 2 runs (64 to 69 atoms): 158 to 204 s each on 16 vCPUs (AMD EPYC).", "RPBE single point on a slab, with a search for lower electronic states, 2 runs (64 to 69 atoms): 316 to 391 s each on 16 vCPUs (Intel Xeon).", "rev-vdW-DF2 force constants of an adsorbate by finite differences in the DFT code (69 atoms): 604 s on 16 vCPUs (AMD EPYC)."]}